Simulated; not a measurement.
{"formula": "RbNaN4", "space_group": "I4_1/amd", "property": "electric field gradients and quadrupole couplings", "method": {"name": "r²SCAN", "program": "dft", "known_error": "In our tests on 74 crystals, none a known magnet or with a U, 83 quadrupole couplings lay typically 10% from the measured ones, but small ones can be far off, and in four salts with nearly degenerate d orbitals Fe's Mössbauer splittings were mostly 1.6 to 3 times too large."}, "notes": ["The gradients are for atoms at rest. Vzz is the tensor's principal value of largest size. A coupling is the size of eQVzz/h, for the isotope's tabulated quadrupole moment Q (Stone, IAEA, INDC(NDS)-0833, 2021).", "The gradients are those of the magnetic state, whose order, uneven filling of the orbitals or slight distortion can give a site a gradient or an asymmetry that the structure's symmetry forbids. Where it makes a site's atoms differ, the largest is given. An NQR line leaves out the hyperfine field of that order, which would split it.", "The remaining notes are on the crystal's structure and ground state.", "r²SCAN can give a metal moments that are too large, or that the real one lacks, and can choose the wrong order."], "caution": "Some of these results are doubtful; see the notes after them.", "structure": {"origin_choice": 2, "cell": {"a": 5.987, "c": 11.635}, "sites": [["Rb", "4a", 0, 0.75, 0.125], ["Na", "4b", 0, 0.25, 0.375], ["N", "16h", 0, 0.1522, 0.6154]], "relaxed_in": "r²SCAN", "starting_structure": "a calculated one from the Alexandria database"}, "values": {"sites": {"Rb": {"Vzz_1e21_V_per_m2": 1.71, "asymmetry": 0.0, "isotope": "87Rb", "quadrupole_coupling_size_MHz": 5.53, "highest_NQR_line_MHz": 2.76}, "Na": {"Vzz_1e21_V_per_m2": 1.51, "asymmetry": 0.0, "Vzz_axis": "along c", "isotope": "23Na", "quadrupole_coupling_size_MHz": 3.8, "highest_NQR_line_MHz": 1.9}, "N": {"Vzz_1e21_V_per_m2": -4.98, "asymmetry": 0.18, "isotope": "14N", "quadrupole_coupling_size_MHz": 2.46, "highest_NQR_line_MHz": 1.95}}}, "ground_state": {"method": "r²SCAN", "program": "dft", "energy_above_hull_meV_per_atom": 25, "magnetic_order": "ferromagnetic", "kind_of_order_is_decided_in_this_method": false}, "notes_on_the_results": {"notes": ["At Rb and N, a coarser mesh of k-points may change the gradient by up to a quarter, or by 0.04 × 10²¹ V/m² where it is small."]}, "run_times": {"this_property": ["r²SCAN single point with electric field gradients, 2 runs (12 atoms, spin-polarised): 20 s (972 k-points) and 26 s (432 k-points) on 16 vCPUs (Intel Xeon)."]}}